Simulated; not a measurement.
{"formula": "ZnB4O7", "space_group": "Cmcm", "property": "spin–orbit splittings at the band edges", "method": {"name": "r²SCAN with spin–orbit coupling", "program": "dft", "known_error": "In our tests on 11 semiconductors with no atom heavier than tellurium, r²SCAN's split-off energies were typically 5% under the measured ones (in Carrier and Wei, arXiv:cond-mat/0403409), while its gaps are usually too narrow, and its spin splittings have had only one test against measurement (Sakano et al., arXiv:1205.3005)."}, "notes": ["The bands, and so the gap, were made self-consistent with spin–orbit coupling, with no atom moved.", "The crystal has an inversion, which with time reversal keeps every level twofold, so no band's spins are split.", "Coordinates of k are in the reciprocal axes of the conventional cell.", "The remaining notes are on the crystal's structure and ground state.", "A real form can lie above another if it is made at high pressure or temperature. DFT can also misrank two forms, as r²SCAN puts rutile above anatase, and hcp Co above bcc.", "The gap in r²SCAN is typically 20 to 30% too narrow, by our tests."], "values": {"r²SCAN_gap_without_the_coupling_eV": 6.36, "r²SCAN_gap_with_the_coupling_eV": 6.36, "valence_top_at": "near k = (0, 0, 0.27)", "conduction_bottom_at": "Γ", "valence_spin_splitting_meV": 0, "valence_spin_splitting_coefficient_α_eV_Å": 0, "conduction_spin_splitting_meV": 0, "conduction_spin_splitting_coefficient_α_eV_Å": 0}, "structure": {"cell": {"a": 10.813, "b": 6.482, "c": 5.163}, "sites": [["Zn", "4c", 0, 0.2336, 0.25], ["B", "8e", 0.2976, 0, 0], ["B", "8g", 0.1174, 0.8079, 0.25], ["O", "4c", 0, 0.9218, 0.25], ["O", "8g", 0.2203, 0.9759, 0.25], ["O", "16h", 0.1279, 0.317, 0.5219]], "relaxed_in": "r²SCAN", "starting_structure": "a calculated one from the Materials Project"}, "ground_state": {"method": "r²SCAN", "program": "dft", "energy_above_hull_meV_per_atom": 22, "magnetic_order": "none"}, "notes_on_the_results": {"notes": ["Without the coupling, neither edge is a threefold level that lies clear of the other bands, so no split-off energy is given.", "The remaining notes are on the crystal's structure and ground state.", "The crystal lies 22 meV per atom above another structure of this formula, one from the Materials Project in space group Pbca."]}, "run_times": {"this_property": ["r²SCAN+SOC single point with band energies (24 atoms, 75 k-points, with a search for the band edges): 2.7 min on 16 vCPUs (Intel Xeon)."]}}